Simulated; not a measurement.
{"material": "amorphous SiO₂/largely crystalline HfO₂ with an oxide layer of 75% Te and 25% La", "family": "dipole layers between amorphous silica and largely crystalline hafnia", "design": {"dopant": "Te", "codopant": "La", "share": 25}, "added_cations_1e14_per_cm2": {"La": 1.81, "Te": 5.44}, "method": "Learned potentials made this structure. NEP89 quenched the two films, and PET-MAD relaxed them, and then, with every mass set to 25 u, melted the middle of the stack at 5000 K, held it at 3200 K for 4.5 ps, cooled it to 1400 K in 9 ps and then to 100 K, and relaxed it. r²SCAN at 500 eV (PAW, Γ point, dipole correction) then relaxed it for up to 12 steps, towards 0.12 eV/Å. Atoms tagged 0 stayed where the potentials put them, and those tagged 2 moved as one body. The undoped stacks' and crystalline oxides' values were calculated beforehand in the DFT code, with the same PAW files. A threshold shift is the vacuum step of a blank, which is the same stack with a layer of HfO₂, less this stack's.", "check_against_measurements": "This method missed its check: for six elements, differences between mean shifts were 0.32 V off, where 0.25 was allowed and predicting no change gives 0.44. That supports a large change's direction, and not its size. The other quantities are unchecked. No measured shift was compared for Te.", "limits": "There is no silicon channel, gate metal or fixed charge, and the layer was put at the interface by hand. The potentials have no explicit long-range electrostatics. PET-MAD's energies favour large dipoles more than r²SCAN's do, so it probably exaggerates differences between layers. The slab's free faces can set its gap. The melt's height is fixed by an assumed volume for each oxide, which the added thickness mostly repeats.", "note": "This is one small glass. Its step scatters from glass to glass by 0.6 to 1.2 V, depending on the layer, so only the mean of many is a prediction. A state's shares are as the DFT code divides it among the atoms, and another division would give other shares.", "zero_of_the_shifts": "The blank only adds HfO₂ to HfO₂, which should shift nothing, yet its vacuum step lies 0.26 ± 0.05 V from that of the stack with no layer, for an unknown cause. So the zero of these shifts is unsure by about that much, and those from the blank were mostly more negative than the measured ones.", "threshold_shift_of_all_cells_V": {"mean": -0.716, "standard_error": 0.081, "cells": 128, "mean_from_the_stack_with_no_layer": -0.451}, "r2SCAN": {"vacuum_step_hafnia_less_silica_eV": 0.624, "slab_gap_eV": 2.767, "highest_filled_state_shares": {"O": 0.95, "Si": 0.0, "Hf": 0.05, "Te": 0.0, "La": 0.0}, "lowest_empty_state_shares": {"O": 0.42, "Si": 0.03, "Hf": 0.0, "Te": 0.54, "La": 0.01}, "threshold_shift_V": -1.508, "largest_force_left_eV_per_angstrom": 0.073, "dopants": {"La": {"effective_coordination_number": 6.43, "oxygen_bond_angstrom": 2.475, "share_of_its_oxygens_on_Si": 0.08, "share_of_its_oxygens_on_Hf": 0.54}, "Te": {"effective_coordination_number": 3.02, "oxygen_bond_angstrom": 1.889, "share_of_its_oxygens_on_Si": 0.28, "share_of_its_oxygens_on_Hf": 0.39}}, "Si_O_Si_bridges": 44, "oxygens_on_one_Si": 7, "O_O_bonds": 0}, "structure_from_the_learned_potentials": {"cell_angstrom": [10.5, 10.5, 30.0], "elements": "O Si O O O O Si O O O Si O O Si O O Si Si Si O O Si O O O Si Si O Si O O O Si O O Si Si O O Si O Si O Si O O O O Si Si O O Si O O Si O O Si O O O O O O O Si O O O Si O O O Hf O O O O O Hf O O Hf O O Hf O O O Hf O O O Hf O O O Hf O Hf O O O O O O O O O O O Hf O O Hf Hf Hf O O Hf O O Hf Hf Hf Hf Hf Hf Hf O O O Hf Hf Hf O O O O O O Hf O O Te O Te O O O O Te O O O O O O O Te Te La O La O Te", "tags": "01001000101100110111010010110011010010011000100000010010000101110110111111221222111211221221211221211122211212222211212222212122211111112111121211111111111111111111111", "positions_angstrom": [[7.891, 5.193, 6.399], [9.341, 1.768, 10.453], [6.822, 0.282, 8.128], [1.609, 0.13, 8.079], [1.772, 1.626, 10.37], [0.536, 1.276, 5.957], [8.693, 3.921, 7.063], [8.406, 7.182, 8.1], [3.825, 8.525, 12.202], [0.491, 7.145, 7.992], [8.93, 4.671, 10.156], [7.82, 1.76, 9.936], [2.058, 3.404, 5.449], [9.74, 7.282, 9.039], [9.825, 6.048, 10.134], [6.276, 9.225, 10.415], [4.563, 2.6, 8.337], [3.083, 9.039, 10.884], [2.314, 5.379, 11.936], [7.52, 5.184, 10.744], [5.439, 8.671, 7.832], [10.393, 9.46, 11.205], [3.94, 5.146, 5.31], [1.858, 6.798, 5.719], [2.59, 5.509, 10.307], [4.308, 0.776, 6.009], [5.958, 5.521, 11.032], [1.51, 9.401, 11.141], [6.03, 9.64, 8.982], [7.02, 7.79, 5.926], [6.604, 1.765, 13.063], [3.073, 0.308, 17.155], [7.302, 1.797, 8.395], [9.798, 8.659, 9.906], [4.41, 7.724, 5.564], [0.564, 7.515, 6.396], [4.545, 7.273, 12.941], [9.622, 7.086, 5.768], [4.414, 2.258, 5.26], [2.999, 2.76, 13.433], [6.668, 10.285, 17.203], [1.221, 1.483, 8.881], [6.127, 2.892, 8.435], [3.434, 6.524, 6.046], [5.422, 4.103, 11.687], [3.928, 3.719, 7.383], [5.436, 10.142, 5.651], [4.317, 1.161, 7.6], [8.194, 6.815, 6.52], [3.628, 3.622, 5.794], [8.135, 2.38, 7.111], [9.98, 8.656, 12.58], [0.884, 2.815, 6.378], [3.536, 6.479, 7.656], [10.122, 1.511, 9.064], [1.424, 10.497, 6.457], [8.848, 4.271, 8.623], [2.868, 0.084, 5.721], [5.616, 8.594, 6.215], [9.535, 3.358, 10.971], [0.703, 9.109, 6.138], [5.883, 6.703, 12.141], [2.179, 3.866, 12.538], [4.064, 2.508, 9.855], [10.112, 3.799, 6.29], [3.763, 10.434, 10.359], [3.582, 6.421, 9.299], [1.507, 2.741, 7.894], [5.084, 5.904, 9.721], [9.779, 0.481, 11.374], [3.324, 1.431, 10.791], [3.238, 7.949, 9.711], [9.675, 10.061, 17.159], [6.606, 0.921, 21.074], [10.101, 0.669, 23.211], [8.354, 10.052, 22.924], [10.058, 0.926, 21.068], [6.602, 9.73, 24.735], [8.352, 7.329, 22.732], [8.349, 2.079, 22.724], [9.989, 4.913, 19.335], [4.967, 6.199, 19.266], [8.396, 3.729, 19.062], [4.851, 8.583, 24.313], [1.299, 9.09, 19.037], [4.865, 3.694, 19.115], [1.35, 8.585, 24.316], [1.35, 4.806, 22.926], [8.225, 6.263, 19.063], [4.85, 10.054, 22.921], [8.35, 3.33, 24.31], [4.848, 0.944, 19.183], [8.351, 4.804, 22.924], [6.184, 7.134, 16.76], [8.298, 7.585, 20.616], [3.102, 2.038, 24.68], [3.105, 7.289, 24.689], [10.082, 8.709, 20.813], [6.601, 5.918, 23.215], [3.05, 0.955, 21.038], [1.334, 2.436, 20.604], [3.046, 6.203, 21.061], [4.848, 4.805, 22.925], [6.598, 7.29, 24.683], [6.6, 2.038, 24.678], [2.254, 8.084, 16.453], [2.098, 2.172, 14.658], [4.847, 7.33, 22.729], [6.546, 8.731, 20.785], [4.848, 2.079, 22.724], [10.097, 2.037, 24.683], [1.35, 10.054, 22.923], [3.1, 0.669, 23.209], [1.347, 7.332, 22.734], [8.299, 0.945, 19.125], [8.361, 2.313, 20.613], [8.352, 8.582, 24.315], [1.393, 7.672, 20.542], [3.099, 9.731, 24.736], [1.347, 2.082, 22.726], [4.849, 3.33, 24.31], [10.102, 9.729, 24.74], [10.098, 7.287, 24.692], [4.822, 7.646, 20.59], [10.1, 5.92, 23.218], [3.273, 4.926, 19.428], [1.349, 3.332, 24.312], [6.602, 0.667, 23.208], [3.099, 5.92, 23.217], [6.544, 10.229, 19.36], [4.748, 8.982, 18.867], [6.627, 3.434, 20.878], [8.031, 9.282, 15.152], [6.604, 4.858, 19.408], [10.072, 10.215, 19.369], [4.852, 2.324, 20.63], [6.6, 4.478, 24.738], [6.684, 6.178, 21.114], [8.309, 8.891, 19.003], [3.098, 3.471, 20.878], [4.36, 3.353, 14.133], [10.1, 4.477, 24.74], [3.015, 10.306, 19.321], [3.099, 4.478, 24.74], [3.515, 6.017, 12.779], [1.695, 6.369, 16.867], [1.247, 1.091, 19.119], [6.157, 3.468, 13.378], [3.468, 1.634, 12.366], [3.314, 10.135, 14.589], [6.603, 4.551, 17.274], [0.988, 6.241, 12.379], [9.761, 6.796, 12.997], [10.199, 6.194, 20.896], [10.34, 6.211, 17.601], [1.353, 4.039, 19.065], [2.07, 6.572, 18.779], [4.849, 7.546, 14.463], [10.094, 3.467, 20.86], [3.734, 5.379, 17.134], [5.411, 5.486, 16.194], [8.21, 0.308, 16.181], [8.552, 7.61, 16.958], [9.969, 6.862, 14.805], [4.649, 8.976, 16.29], [3.09, 8.78, 20.804], [1.99, 0.39, 15.592]]}, "structure_after_r2SCAN": {"cell_angstrom": [10.5, 10.5, 30.0], "elements": "O Si O O O O Si O O O Si O O Si O O Si Si Si O O Si O O O Si Si O Si O O O Si O O Si Si O O Si O Si O Si O O O O Si Si O O Si O O Si O O Si O O O O O O O Si O O O Si O O O Hf O O O O O Hf O O Hf O O Hf O O O Hf O O O Hf O O O Hf O Hf O O O O O O O O O O O Hf O O Hf Hf Hf O O Hf O O Hf Hf Hf Hf Hf Hf Hf O O O Hf Hf Hf O O O O O O Hf O O Te O Te O O O O Te O O O O O O O Te Te La O La O Te", "tags": "01001000101100110111010010110011010010011000100000010010000101110110111111221222111211221221211221211122211212222211212222212122211111112111121211111111111111111111111", "positions_angstrom": [[7.891, 5.193, 6.399], [9.343, 1.793, 10.44], [6.822, 0.282, 8.128], [1.609, 0.13, 8.079], [1.753, 1.674, 10.368], [0.536, 1.276, 5.957], [8.693, 3.921, 7.063], [8.406, 7.182, 8.1], [3.829, 8.634, 12.159], [0.491, 7.145, 7.992], [8.932, 4.693, 10.155], [7.822, 1.772, 9.925], [2.058, 3.404, 5.449], [9.74, 7.282, 9.039], [9.849, 6.056, 10.124], [6.259, 9.245, 10.42], [4.563, 2.6, 8.337], [3.085, 9.135, 10.845], [2.397, 5.561, 11.965], [7.537, 5.246, 10.731], [5.439, 8.671, 7.832], [10.379, 9.487, 11.153], [3.94, 5.146, 5.31], [1.858, 6.798, 5.719], [2.662, 5.661, 10.333], [4.308, 0.776, 6.009], [5.984, 5.632, 11.028], [1.498, 9.437, 11.091], [6.03, 9.64, 8.982], [7.02, 7.79, 5.926], [6.534, 1.85, 12.987], [3.509, 0.848, 16.942], [7.302, 1.797, 8.395], [9.798, 8.695, 9.836], [4.41, 7.724, 5.564], [0.564, 7.515, 6.396], [4.62, 7.451, 12.93], [9.622, 7.086, 5.768], [4.414, 2.258, 5.26], [3.01, 2.949, 13.442], [7.275, 11.0, 16.932], [1.221, 1.483, 8.881], [6.127, 2.892, 8.435], [3.434, 6.524, 6.046], [5.409, 4.237, 11.671], [3.928, 3.719, 7.383], [5.436, 10.142, 5.651], [4.317, 1.161, 7.6], [8.194, 6.815, 6.52], [3.628, 3.622, 5.794], [8.135, 2.38, 7.111], [9.894, 8.674, 12.475], [0.884, 2.815, 6.378], [3.536, 6.479, 7.656], [10.118, 1.525, 9.043], [1.424, 10.497, 6.457], [8.848, 4.271, 8.623], [2.868, 0.084, 5.721], [5.616, 8.594, 6.215], [9.522, 3.375, 10.965], [0.703, 9.109, 6.138], [5.937, 6.833, 12.119], [2.197, 4.066, 12.546], [4.031, 2.594, 9.832], [10.112, 3.799, 6.29], [3.751, 10.546, 10.371], [3.634, 6.527, 9.295], [1.507, 2.741, 7.894], [5.145, 6.032, 9.695], [9.786, 0.508, 11.343], [3.31, 1.541, 10.805], [3.293, 8.075, 9.643], [10.31, 10.95, 16.992], [7.177, 1.751, 20.818], [10.684, 1.516, 22.972], [8.936, 10.9, 22.685], [10.63, 1.773, 20.825], [7.184, 10.578, 24.496], [8.935, 8.176, 22.493], [8.932, 2.927, 22.485], [10.564, 5.715, 19.141], [5.562, 7.013, 19.011], [8.98, 4.538, 18.834], [5.433, 9.43, 24.074], [1.856, 9.884, 18.816], [5.448, 4.497, 18.866], [1.933, 9.432, 24.077], [1.933, 5.654, 22.687], [8.812, 7.076, 18.845], [5.433, 10.901, 22.682], [8.933, 4.178, 24.071], [5.415, 1.742, 18.916], [8.934, 5.651, 22.685], [6.81, 7.876, 16.281], [8.878, 8.416, 20.394], [3.685, 2.885, 24.441], [3.688, 8.136, 24.45], [10.657, 9.546, 20.61], [7.184, 6.765, 22.976], [3.642, 1.793, 20.799], [1.927, 3.265, 20.374], [3.638, 7.037, 20.811], [5.431, 5.653, 22.686], [7.18, 8.137, 24.444], [7.183, 2.886, 24.439], [2.633, 8.79, 16.123], [2.095, 2.347, 14.61], [5.43, 8.178, 22.49], [7.119, 9.568, 20.539], [5.431, 2.927, 22.485], [10.68, 2.884, 24.444], [1.933, 10.902, 22.684], [3.683, 1.516, 22.97], [1.93, 8.18, 22.495], [8.857, 1.765, 18.87], [8.931, 3.136, 20.375], [8.935, 9.43, 24.076], [1.967, 8.498, 20.327], [3.682, 10.578, 24.497], [1.93, 2.929, 22.487], [5.432, 4.178, 24.071], [10.685, 10.576, 24.5], [10.681, 8.134, 24.453], [5.409, 8.45, 20.352], [10.683, 6.768, 22.979], [3.873, 5.737, 19.198], [1.932, 4.18, 24.073], [7.185, 1.514, 22.969], [3.682, 6.768, 22.978], [7.119, 11.045, 19.119], [5.341, 9.76, 18.586], [7.201, 4.261, 20.647], [8.819, 10.119, 14.953], [7.181, 5.67, 19.181], [10.66, 11.041, 19.169], [5.431, 3.129, 20.385], [7.183, 5.326, 24.499], [7.254, 7.022, 20.869], [8.9, 9.706, 18.776], [3.689, 4.304, 20.643], [4.39, 3.537, 14.115], [10.683, 5.325, 24.501], [3.588, 11.104, 19.098], [3.681, 5.326, 24.501], [3.594, 6.182, 12.83], [2.232, 7.065, 16.674], [1.845, 1.902, 18.904], [6.15, 3.551, 13.344], [3.476, 1.848, 12.34], [3.805, 10.635, 14.457], [7.211, 5.414, 17.068], [1.083, 6.47, 12.333], [9.853, 6.86, 13.014], [10.791, 7.032, 20.662], [10.938, 7.048, 17.433], [1.939, 4.874, 18.827], [2.71, 7.396, 18.503], [4.983, 7.834, 14.416], [10.678, 4.3, 20.639], [4.366, 6.22, 16.843], [6.006, 6.19, 15.885], [8.841, 1.122, 16.008], [9.095, 8.381, 16.778], [10.16, 7.145, 14.766], [5.247, 9.682, 16.091], [3.682, 9.602, 20.553], [2.336, 0.509, 15.495]]}, "run_times": ["melt and quench of 2 cells with the learned potential PET-MAD, 64 runs (167 atoms): 2,096 to 5,328 s each on 4 vCPUs (AMD EPYC, Intel Xeon).", "r²SCAN relaxation, 128 runs (167 atoms): 142 to 1,165 s each on 16 vCPUs (AMD EPYC, Intel Xeon).", "HSE06 single point, 4 runs (167 atoms): 651 to 1,505 s each on 16 vCPUs (AMD EPYC, Intel Xeon)."]}